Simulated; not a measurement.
{"formula": "Ba2ZnMoO6", "space_group": "Fm-3m", "property": "point defect", "of": {"defect": "Zn on Ba's site"}, "method": {"name": "r²SCAN supercell at one k-point, searched from several starting structures in PBEsol, relaxed in VASP, given its energies by single points in our DFT code, corrected for its size, and set against HSE06's band edges", "program": "VASP 6.6.1 for the supercells' structures, with our DFT code for their energies, our DFT code for the band edges and the permittivity, and pydefect 0.10.1 for the correction", "known_error": "This sort of defect wasn't checked systematically, but donors' levels deeper than 0.1 eV were 0.4 eV from measured ones on average, and anion vacancies' 0.6 eV; formation energies were 0.5 eV off for Schottky and Frenkel pairs, nearly all in halides, and a like calculation of neutral oxygen vacancies was 0.8 eV off. All those tests but the oxygen vacancies' had VASP's energies for the supercells, and not our DFT code's. The cells weren't relaxed again in our DFT code, which would usually change the energies only slightly. A capture's relaxation and emission peak are more sensitive to that."}, "notes": ["O₂ is taken as no richer than at 1000 K and 1 bar, and all else is at 0 K.", "The remaining notes are on the crystal's structure and ground state.", "The gap in r²SCAN is typically 20 to 30% too narrow, by our tests."], "values": {"host_band_gap_eV": 3.62, "stable_charges": [2, 1, 0], "transition_levels": [{"charges": "+2/+1", "above_valence_band_eV": 0.7, "below_conduction_band_eV": 2.92}, {"charges": "+1/0", "above_valence_band_eV": 0.98, "below_conduction_band_eV": 2.65}], "formation_energy_with_fermi_level_at_valence_band_top_eV": {"+2": 1.31, "+1": 2.01, "0": 2.99, "-1": 6.65, "-2": 10.48}, "formation_energy_with_fermi_level_in_mid_gap_eV": 2.99, "growth_for_these_energies": {"favours_the_defect": "most", "chemical_potentials_from_elements_at_0_K_eV": {"Zn": -0.01, "Ba": -2.83}, "in_equilibrium_with": ["solid ZnO from the Materials Project", "solid BaMoO₄ from the Materials Project"]}, "opposite_growth": {"chemical_potentials_from_elements_at_0_K_eV": {"Zn": -2.24, "Ba": -4.61}, "in_equilibrium_with": ["solid Ba₂MoO₅ (structure by analogy)", "solid BaZnO₂ from the Materials Project"], "adds_to_formation_energy_eV": 0.43}, "unpaired_electrons": {"+2": 0, "+1": 1, "0": 0}, "capture_of_a_carrier": {"charge_before": 1, "captures": "electron", "zero_phonon_line_eV": 2.65, "relaxation_energy_eV": 0.63, "mean_phonon_energy_meV": 62, "huang_rhys_factor": null, "classical_barrier_to_nonradiative_capture_eV": null, "emission_peak_if_radiative_eV": 2.01, "emission_width_at_300_K_eV": 0.51}}, "structure": {"cell": {"a": 8.111}, "sites": [["Ba", "8c", 0.25, 0.25, 0.25], ["Zn", "4a", 0, 0, 0], ["Mo", "4b", 0.5, 0.5, 0.5], ["O", "24e", 0.2626, 0, 0]], "relaxed_in": "r²SCAN", "starting_structure": "a calculated one from the Materials Cloud three-dimensional crystals database, as copied in the data set Massive Atomic Diversity"}, "ground_state": {"method": "r²SCAN", "program": "our DFT code", "energy_above_hull_meV_per_atom": 0, "magnetic_order": "none"}, "notes_on_the_results": {"notes": ["Charges from +2 to −2 were calculated, in a supercell of 60 atoms whose images lie 9.9 Å apart. There, at one mean-value k-point, away from Γ, VASP relaxed 19 defect structures with PBEsol, and then, with r²SCAN, the best at each charge that the defect held. A relaxation stops, often at its first step in the second functional, once it is predicted to gain under 4 meV more in the first or 8 meV in the second, and that gain is counted. One that runs out of steps may have up to 50 meV left. The size correction (after Kumagai and Oba) uses a static permittivity of 39.", "Aligned by the mean electrostatic potential, HSE06's valence-band top lies 0.79 eV below r²SCAN's, and its conduction-band bottom 0.24 eV above r²SCAN's, whose gap is 2.59 eV with the supercell's settings. Unless it is said below, a deep level stays put while those edges move, so its depth changes by that edge's shift.", "The formation energies and levels are from single points in our DFT code with r²SCAN, at the same k-point, on the structures that VASP relaxed: the perfect cell's and the defect's at charges of +2, +1, 0, −1 and −2, and also as the trapped hole distorts it. The elements' energies are our DFT code's too, as the chemical potentials are. The structures, the spins, the orbitals that decide which states count and the relaxation that follows a capture are VASP's. So are r²SCAN's own gap and band edges above, and the energy by which the perfect crystal traps a carrier, which therefore compares only roughly with the energies here.", "No negative state was found to be stable in the gap (though the crossing (0/−1) lies only 0.04 eV inside the conduction band).", "At a charge of 0, it has 4 O at 2.05 Å, where Ba had 12 O at 2.87 Å (of which 8 O are now 3.16 to 3.87 Å away), and lies 1.2 Å off the site. At a charge of +1, with one unpaired electron and 71% of the atoms' spin on four O and one Zn, it has 4 O at 1.97 Å, where Ba had 12 O at 2.87 Å (of which 8 O are now 3.18 to 3.90 Å away), and lies 1.3 Å off the site. At a charge of +2, it has 9 O at 2.00 to 3.06 Å, where Ba had 12 O at 2.87 Å (of which 3 O are now 3.10 to 3.90 Å away), and lies 1.0 Å off the site, and one O atom has moved 1.6 Å towards the defect's site, and two O have formed a bond of 1.49 Å.", "At a charge of −2 it or the atoms near it can rearrange, but the best such structure that was found misses being stable by 0.25 eV where it comes nearest: it has 12 O at 2.84 to 3.00 Å, 3 Zn at 3.42 Å and 1 Mo at 3.43 Å, where Ba had 12 O at 2.87 Å, 3 Zn at 3.51 Å and 1 Mo at 3.51 Å.", "At a charge of +1 the defect can capture an electron from the conduction-band bottom, which frees 2.65 eV. The atoms then move, by 1.4 amu^½ Å in mass-weighted distance, and give 0.63 eV to phonons, so the emission peaks at 2.01 eV. Of that relaxation, 0.32 eV is the correction for the cell's size, mostly for the ions' polarisation beyond it. The motion and its forces are only those within the cell. By the forces that set off that motion, the phonons' mean energy is 62 meV. That makes the band 0.47 eV wide at half its height in the cold, and 0.51 eV at 300 K. The classical barrier to capture and the Huang–Rhys factor are too sensitive to the small forces that were left on the initial structure to be given. Any error in HSE06's gap passes into these energies. Stiff modes rule the phonons' mean energy, so a Huang–Rhys factor made from it would be a lower bound. The electron is taken from its band's edge, though by this method it first traps itself in this crystal, by 0.36 eV, which would lower the zero-phonon line by as much. In our tests in GaN, this method's emission peaks were 0.15 to 0.9 eV too low.", "At a charge of −1, where it isn't stable, the last carriers may be the band's own, which only so small a cell holds near the defect. The level (+2/+1) lies inside r²SCAN's own valence band, and would leave the gap if it moved with that edge to HSE06's. An electron that might trap itself beside it wasn't sought. This Zn has no valence electron left to give once the defect's charge is 0, so at +2 the further holes are on the host's atoms. Only the nearest neighbours are listed, so longer bonds may be left out. In such a compound of Mo, HSE06's gap may be too wide as well as too narrow, and the levels' depths err with it. The edges' error also passes into the formation energies of charged states, and of those with a shallow or localised carrier."]}, "run_times": {"this_property": ["Our DFT code, r²SCAN single point, 8 runs: from 4 s (10 atoms, 4×4×4 k-mesh) to 29 s (60 atoms, 1 k-point, spin-polarised, charged cell) on 4 vCPUs (Intel Xeon), summing to 2.4 min.", "Our DFT code, HSE06 single point with band energies (10 atoms, 4×4×4 k-mesh, bands at 2 k-points): 24 s on 16 vCPUs (AMD EPYC).", "Our DFT code, r²SCAN single point with band energies, 2 runs (10 atoms, 5×5×5 k-mesh): 4 s (bands at 4 k-points) and 5 s (bands at 16 k-points) on 4 vCPUs.", "Our DFT code, r²SCAN DFPT Γ-point phonons, permittivity and Born charges with their ground state (10 atoms, 5×5×5 k-mesh, further k-points of its own for the field's response): 19 s on 16 vCPUs (AMD EPYC).", "pydefect, finite-size charge corrections, 34 runs: 2 to 4 s each on 4 vCPUs, summing to 82 s.", "Its runs, timed or not, include those on the perfect crystal, and any on an element, but not those behind its hull of competing phases."]}}